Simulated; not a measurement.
{"formula": "In2NpBr6", "space_group": "P2_1/c", "property": "refractive index and optical absorption", "method": {"name": "r²SCAN+rVV10 by independent particles, moved to HSE06's gap, without excitons, local fields, phonons or spin–orbit coupling", "program": "dft", "known_error": "We have no test on magnets, and in our tests on 54 other crystals with direct gaps over 1.2 eV, it missed the refractive index measured below the gap by 3% on average."}, "notes": ["In a magnet one shift for all transitions is crude, and those within an ion's own shell, which colour many such crystals, are missing. With Np, spin–orbit coupling could lower the edge by anything from almost nothing to about 1.2 eV, and no value from this spectrum is corrected for that. If p, d or f levels of Np form a band edge, spin–orbit coupling mixes them, which can brighten a weak or forbidden transition, though not one that parity forbids. r²SCAN+rVV10 misplaces the f levels of Np, so the transitions from or to them are unreliable.", "Spin–orbit coupling, which is left out, splits a partly filled f shell, and may change the gap and this spectrum markedly.", "The onsets share the error of HSE06's gap. We have no test on such magnets, and in our tests on four magnetic dioxides of actinides HSE06 missed the measured gap by 0.3 eV on average.", "Coordinates of k are in the reciprocal axes of the conventional cell.", "The remaining notes are on the crystal's structure and ground state.", "A partly filled 5f shell has several states in r²SCAN, and a calculation can end in one that is up to 0.1 eV per atom above the lowest, with another gap and another ranking of the magnetic orders.", "The ground state's moments on neptunium are the spins alone, without the orbital moments that spin–orbit coupling brings. The real moments on neptunium, and their order, may be quite different, or they may vanish.", "r²SCAN puts the filled 5f levels of neptunium too high and the empty ones too low, so the real gap may be much wider than r²SCAN's, as it was by 1.5 to 2 eV in our tests of three dioxides.", "r²SCAN+rVV10 can choose the wrong magnetic order, or give one to a crystal that really has none."], "caution": "The crystal's structure or ground state is in some doubt; see the notes after the results.", "values": {"refractive_index_at_long_wavelengths": 2.14, "electronic_permittivity": 4.6, "refractive_index_at_589_nm": 2.39, "refractive_index_at_589_nm_by_polarisation": {"perpendicular to the bc plane": 2.35, "along b": 2.4, "along c": 2.41}, "birefringence_at_long_wavelengths": 0.008, "birefringence_at_589_nm": 0.062, "abbe_number": null, "onset_of_direct_absorption_at_1_per_μm_eV": 2.08, "onset_above_band_gap_eV": 0.13, "onset_of_direct_absorption_at_10_per_μm_eV": 3.54, "direct_absorption_at_589_nm_per_μm": 1.6, "efficiency_of_an_ideal_solar_cell_0.5_μm_thick_by_direct_absorption_percent": 19.5}, "structure": {"cell": {"a": 7.398, "b": 7.855, "c": 12.716, "beta": 124.17}, "sites": [["In", "4e", 0.2815, 0.0842, 0.7598], ["Np", "2a", 0, 0, 0], ["Br", "4e", 0.1619, 0.0133, 0.2553], ["Br", "4e", 0.2325, 0.7041, 0.044], ["Br", "4e", 0.3503, 0.1904, 0.0417]], "relaxed_in": "r²SCAN+rVV10", "starting_structure": "a calculated one from the Open Quantum Materials Database"}, "ground_state": {"method": "r²SCAN+rVV10", "program": "dft", "energy_above_hull_meV_per_atom": 82, "magnetic_order": "ferromagnetic", "kind_of_order_is_decided_in_this_method": false}, "notes_on_the_results": {"notes": ["Every transition is moved up by 0.83 eV, which makes the least direct gap 2.00 eV, as in HSE06. The band gap in HSE06 is 1.95 eV, and without phonons nothing is absorbed between the two.", "The transition across r²SCAN+rVV10's least direct gap, at a point near k = (0, 0.41, 0), is weak: its Kane energy 2|p|²/m is 0.04 eV, as a mean over polarisations. Several states lie at each end, and the Kane energy is summed over those at one end. The first transition at that point whose mean Kane energy is 1 eV or more lies 2.36 eV higher.", "The polarisations' onsets lie close together: their spread, from where one reaches 1 per μm to where all do, is 0.05 eV.", "Up to 9 eV, the mean ε₂, smoothed by 0.1 eV, has peaks of 0.78 at 2.3 eV, 1.2 at 3.6 eV, 6.6 at 5.3 eV and 7.8 at 6.5 eV.", "Light of 589 nm lies above the direct gap, so the index there is the real part of a complex one, which we haven't tested and which can change fast with the wavelength. The mean index doesn't rise from 656 nm to 486, where it is 2.28 and 2.25, so it has no Abbe number.", "Sunlight (AM1.5G) offers 15.8 mA/cm² above the band gap of 1.95 eV, of which a film 500 nm thick on a mirror, with no reflection at its front, absorbs 12.9 by direct transitions. With only the radiative loss of a perfect absorber with that gap, a film's efficiency would be 19.5%.", "The remaining notes are on the crystal's structure and ground state.", "The crystal's relaxation moved far from the starting structure.", "The magnetic order is undecided, since the lowest states are too close to rank with confidence. The spins lie 7.4 Å or more apart and hardly couple, so they would be paramagnetic at all but the lowest temperatures.", "The gap depends on the order: in r²SCAN+rVV10 and on the same k-points, another state, with opposed spins and no net moment, has a gap that is 0.07 eV wider."]}, "run_times": {"this_property": ["HSE06 single point with band energies (18 atoms, 12 k-points, bands at 8 k-points, spin-polarised): 13 min on 16 vCPUs (Intel Xeon).", "HSE06 single point with band energies (18 atoms, 12 k-points, bands at 8 k-points, spin-polarised): 7.6 min on 32 vCPUs (Intel Xeon).", "PBEsol+U single point, 2 runs (18 atoms, 4 k-points, spin-polarised): 26 s to 3.1 min each on 4 vCPUs (Intel Xeon).", "PBEsol+U search for the lowest filling of the orbitals (18 atoms, 4 k-points, spin-polarised, light settings): 2.6 min on 4 vCPUs (Intel Xeon).", "r²SCAN+rVV10 single point with independent-particle optics, 2 runs (18 atoms, 80 k-points, spin-polarised): 2.8 min (1 k-point for the optics, 54 empty bands) and 11 min (129 empty bands, k·p interpolation between the k-points) on 16 vCPUs.", "Together these used 12 vCPU-hours."]}}